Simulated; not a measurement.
{"formula": "Pd3Au2In4", "space_group": "C2/m", "property": "orbital make-up of the electronic states", "method": {"name": "r²SCAN, with Löwdin's projections of the states", "program": "our DFT code", "known_error": "In our tests on 61 crystals, our DFT code and VASP agreed within 0.05 eV on a centre and 1 point on a share nine times in ten, but another choice of orbitals often changes a share by 10 to 60% of itself, and typically moves a centre by 0.1 eV, or by 0.3 for an early metal's d and 0.7 for a metal's p."}, "notes": ["Our DFT code projects the states on free atoms' orbitals, made orthogonal by Löwdin's method, and our own script averages over energy, so counts and shares are approximate.", "A shell's centre is the mean energy of the middle 80% of its filled states, over all its element's atoms, and its marks are the means around their 10% and 90% points. Its count includes its share of the bonds, so a formally empty shell has one too.", "Energies are from the Fermi level, and states are counted down to −12 eV, or −17 for In 5s and In 5p. A shell may have gaps between its marks, so its centre is a mean and needn't be a level. Weight in a distant band can pull a mark far out, and the centre too.", "Densities of states are of both spins, and are converged to about 5%, except beside narrow peaks and in dips. Those at the Fermi level are averaged over about 0.1 eV, so beside a steep edge they take in its tail.", "The rest of the states lies in shells that aren't named, such as most elements' outer s, or in no orbital, as between the atoms. Most metals' empty p shells aren't projected on, so their neighbours' counts and shares take in part of that weight.", "These states are calculated without spin–orbit coupling, which would split Au 5d and In 5p."], "structure": {"cell": {"a": 10.011, "b": 3.313, "c": 10.723, "beta": 108.66}, "sites": [["Pd", "2a", 0, 0, 0], ["Pd", "4i", 0.3726, 0, 0.3876], ["Au", "4i", 0.33, 0, 0.7966], ["In", "4i", 0.0989, 0, 0.396], ["In", "4i", 0.3624, 0, 0.1249]], "relaxed_in": "r²SCAN", "starting_structure": "a calculated one from the Alexandria database"}, "values": {"filled_shells": {"Pd 4d": {"electrons_per_atom": 9.4, "centre_eV": -3.16, "lower_mark_eV": -5.1, "upper_mark_eV": -1.8}, "Au 5d": {"electrons_per_atom": 9.6, "centre_eV": -4.91, "lower_mark_eV": -6.1, "upper_mark_eV": -2.9}, "In 5s": {"electrons_per_atom": 1.2, "centre_eV": -5.86, "lower_mark_eV": -8.8, "upper_mark_eV": -1.3}, "In 5p": {"electrons_per_atom": 2.0, "centre_eV": -3.82, "lower_mark_eV": -7.6, "upper_mark_eV": -0.6}}, "states_at_the_fermi_level_per_eV_per_atom": 0.28, "mean_states_per_eV_per_atom_in_ranges_from_the_fermi_level": {"−1.5 to 0 eV": 0.37, "−0.3 to 0 eV": 0.31, "0 to 0.3 eV": 0.27, "0 to 1.5 eV": 0.33}, "shares_at_the_fermi_level_percent": {"In 5p": 48, "Pd 4d": 19, "In 5s": 14, "Au 5d": 5, "the rest": 13}, "states_at_the_fermi_level_per_eV_per_atom_of_its_element": {"Pd 4d": 0.16, "Au 5d": 0.069, "In 5s": 0.09, "In 5p": 0.31}}, "ground_state": {"method": "r²SCAN", "program": "our DFT code", "energy_above_hull_meV_per_atom": 66, "magnetic_order": "none"}, "notes_on_the_results": {"notes": ["Within 1.5 eV of the Fermi level the density of states, per eV and atom and averaged over about 0.1 eV, is highest (0.52) at the lower end of that range. Within 1.5 eV of the Fermi level it is lowest (0.27) at +0.20 eV."]}, "run_times": {"this_property": ["Our DFT code, r²SCAN single point with density of states (9 atoms, 12×12×12 k-mesh, 21×21×21 k-mesh for the density of states): 2.9 min on 16 vCPUs (AMD EPYC)."]}}